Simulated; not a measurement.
{"formula": "Ag2CdSiTe3S", "space_group": "Cm", "property": "surface energy and band edges", "of": {"face": "(1 1 0)", "terminations": ["half a plane of Cd, with Te at 0.87 Å and Ag at 1.55 Å beneath it as cut", "half a plane of Cd, with Te at 0.85 Å and Ag at 1.51 Å beneath it as cut"]}, "method": {"name": "r²SCAN+rVV10 on a slab", "program": "dft"}, "notes": ["The cut leaves half of one plane on each side, and a face that ends in a whole plane can have very different values.", "The cut breaks 4.8 Ag–Te (2.75 to 2.79 Å), 3.6 Cd–Te (2.83 to 2.86 Å) and 1.2 Cd–S (2.66 Å) bonds per nm², for the two new faces together.", "The slab's two sides differ, so its energy and stress are their means, and any pair of numbers is in the order of the terminations.", "The slab is bare and stoichiometric. A learned potential (PET-OMat) chose its cut and starting positions, from which r²SCAN+rVV10 relaxed it, with its middle held.", "The values leave out spin–orbit coupling.", "The remaining notes are on the crystal's structure and ground state.", "r²SCAN+rVV10 puts Cu's and Ag's filled d levels too high, so such a compound's gap is typically 0.6 to 1.1 eV too narrow, and can close."], "caution": "Some of these results are doubtful; see the notes after them.", "values": {"mean_surface_energy_J_per_m2": null, "ionisation_energy_eV": null, "electron_affinity_eV": null}, "structure": {"cell": {"a": 8.512, "b": 8.705, "c": 7.389, "beta": 124}, "sites": [["Ag", "4b", 0, 0.221, 0], ["Cd", "2a", 0.5042, 0, 0.465], ["Si", "2a", 0.0198, 0, 0.4628], ["Te", "2a", 0.6597, 0, 0.2077], ["Te", "4b", 0.1175, 0.2275, 0.7153], ["S", "2a", 0.1288, 0, 0.2621]], "relaxed_in": "r²SCAN+rVV10", "starting_structure": "a calculated one from the Open Quantum Materials Database", "slab": {"atoms": 48, "thickness_A": 16.4, "surface_cell": {"a": 7.39, "b": 11.51, "gamma": 103.2}}}, "ground_state": {"method": "r²SCAN+rVV10", "program": "dft", "energy_above_hull_meV_per_atom": 63, "magnetic_order": "none"}, "notes_on_the_results": {"notes": ["More than 3.5 Å below the face, neighbouring atoms move 0.5 Å against each other as the slab relaxes, so it may no longer be a piece of this crystal. So its figures are unreliable, and none is given as a value."], "on_the_method": {"known_error": "None applies, since it gives no value."}}, "run_times": {"this_property": ["The learned potential PET-OMat, first guess at the structure, which DFT may not use (8 atoms): 12 s on 4 vCPUs (Intel Xeon).", "The learned potential PET-OMat, screening and relaxations of candidate slabs, 4 runs (at most 128 atoms): from 55 s (1 face) to 3.2 min (13 faces) on 16 vCPUs (AMD EPYC), summing to 6.8 min.", "r²SCAN+rVV10 single point, 16 runs: from 21 s (16 atoms, 84 k-points) to 4.5 min (64 atoms, 40 k-points, cell with vacuum) on 16 vCPUs, summing to 27 min.", "r²SCAN+rVV10 single point, 3 runs: from 13 s (8 atoms, 128 k-points) to 94 s (24 atoms, 16 k-points, cell with vacuum) on 4 vCPUs, summing to 2.2 min.", "r²SCAN+rVV10 relaxation in a fixed cell, 5 runs (6 k-points, cell with vacuum): from 71 s (48 atoms, 7 steps) to 3.6 min (64 atoms, 12 steps) on 16 vCPUs (AMD EPYC), summing to 10 min.", "r²SCAN+rVV10 single point with band energies, 2 runs (64 atoms, 12 k-points, bands at 17 k-points, cell with vacuum): 3.1 to 3.3 min each on 16 vCPUs (AMD EPYC).", "r²SCAN+rVV10 single point with band energies, 2 runs (8 atoms, bands at 1 k-point): 15 s (75 k-points) and 16 s (80 k-points) on 4 vCPUs (AMD EPYC).", "r²SCAN+rVV10 relaxation in a fixed cell (24 atoms, 9 k-points, cell with vacuum, 6 steps): 2.6 min on 4 vCPUs (Intel Xeon 6975P-C).", "HSE06 single point with band energies (8 atoms, 75 k-points, bands at 3 k-points): 26 s on 16 vCPUs (AMD EPYC).", "HSE06 single point (8 atoms, 75 k-points): 58 s on 16 vCPUs (AMD EPYC).", "Together these used 14 vCPU-hours.", "These runs were for 5 cuts of its faces together."]}}